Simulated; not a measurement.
{"formula": "PuIr2Si2", "space_group": "P4/nmm", "property": "surface energy and work function", "of": {"face": "(1 0 0)", "termination": "PuIr2Si2, with PuIr2Si2 at 2.07 Å beneath it as cut"}, "method": {"name": "r²SCAN on a slab", "program": "dft", "known_error": "In our r²SCAN tests on four faces of Fe and Ni, work functions were 0.25 to 1.0 eV too low, and Fe's mean surface energy matched measurement; other magnets' are untested."}, "notes": ["The slab was started in the crystal's magnetic order, and no other was tried at the face.", "Its f electrons can settle in other orbitals than the crystal's, which isn't checked directly. In our tests that moved a metal's surface energy by about 0.1 J/m², and made an oxide's far too high.", "The surface stress is rough: in our test on one face of a metal, it went from 0.8 to 1.9 N/m with the mesh and the thickness.", "The moments are sizes, for each element's outermost atoms, however deep those lie. Each is within a sphere whose radius is about 0.4 of its atom's shortest bond, so a change in that bond at the face changes the value by that alone.", "The cut breaks 14.8 Pu–Ir (3.11 to 3.25 Å), 14.8 Pu–Si (3.15 to 3.18 Å), 9.8 Ir–Si (2.42 to 2.43 Å) and 4.9 Ir–Ir (2.93 Å) bonds per nm², for the two new faces together.", "The slab is bare and stoichiometric. A learned potential (PET-OMat) chose its cut and starting positions, from which r²SCAN relaxed it. A reconstruction may have been missed, and no other thickness was tried.", "The values leave out spin–orbit coupling.", "The remaining notes are on the crystal's structure and ground state.", "A real form can lie above another if it is made at high pressure or temperature. DFT can also misrank two forms, as r²SCAN puts rutile above anatase, and hcp Co above bcc.", "A partly filled 5f shell has several states in r²SCAN, and a calculation can end in one that is up to 0.1 eV per atom above the lowest, with another gap and another ranking of the magnetic orders. In our tests, r²SCAN's volumes for metals with moments on plutonium ran from 6% too small to 10% too large.", "The ground state's moments on plutonium are the spins alone, without the orbital moments that spin–orbit coupling brings. The real moments on plutonium, and their order, may be quite different, and in many such metals they vanish.", "DFT can miss strong correlation in the 5f bands of plutonium, so the real states at the Fermi level may be quite different.", "r²SCAN can give a metal moments that are too large, or that the real one lacks, and can choose the wrong order."], "caution": "The crystal's structure or ground state is in some doubt; see the notes after the results.", "values": {"surface_energy_J_per_m2": 1.76, "work_function_eV": 4.2, "tensile_surface_stress_averaged_over_directions_N_per_m": 2.5, "outer_atoms_move_out_from_slab_middle_A": {"Si": 0.1, "Ir": {"least": -0.26, "greatest": 0.12}, "Pu": -0.08}, "moment_within_spheres_of_topmost_atoms_μB": {"Pu": 5.0}, "their_moment_within_spheres_in_the_crystal_μB": {"Pu": 4.75}}, "structure": {"origin_choice": 2, "cell": {"a": 4.139, "c": 9.815}, "sites": [["Pu", "2c", 0.25, 0.25, 0.2558], ["Ir", "2a", 0.75, 0.25, 0], ["Ir", "2c", 0.25, 0.25, 0.627], ["Si", "2b", 0.75, 0.25, 0.5], ["Si", "2c", 0.25, 0.25, 0.8701]], "relaxed_in": "r²SCAN", "starting_structure": "a calculated one from the Materials Project", "slab": {"atoms": 40, "thickness_A": 16.5, "surface_cell": {"a": 4.14, "b": 9.81, "gamma": 90.0}}}, "ground_state": {"method": "r²SCAN", "program": "dft", "energy_above_hull_meV_per_atom": 34, "magnetic_order": "antiferromagnetic"}, "notes_on_the_results": {"notes": ["Another cut of this face gives 1.79 J/m².", "The remaining notes are on the crystal's structure and ground state.", "The crystal lies 34 meV per atom above another structure of this formula, one built by analogy with a form of UIr₂Si₂, in space group I4/mmm.", "In its magnetic order, a distortion strains the crystal by up to 0.3% and shifts atoms by up to 0.02 Å, which is averaged out in the structure that is given."]}, "run_times": {"this_property": ["The learned potential PET-OMat, first guess at the structure, which DFT may not use (20 atoms): 8 s on 4 vCPUs (Intel Xeon).", "The learned potential PET-OMat, screening and relaxations of candidate slabs, 4 runs: from 25 s (at most 96 atoms, 1 face) to 3.3 min (at most 96 atoms, 9 faces) on 16 vCPUs, summing to 7.1 min.", "r²SCAN relaxation in a fixed cell (40 atoms, 45 k-points, spin-polarised, cell with vacuum, 6 steps): 52 min on 16 vCPUs (Intel Xeon).", "r²SCAN relaxation in a fixed cell, 2 runs (spin-polarised, cell with vacuum): 2.5 min (40 atoms, 36 k-points, 6 steps) and 2.9 min (60 atoms, 20 k-points, 5 steps) on one H100 GPU.", "r²SCAN relaxation in a fixed cell (40 atoms, 36 k-points, spin-polarised, cell with vacuum, 5 steps): 2.0 h on 32 vCPUs (Intel Xeon).", "r²SCAN single point, 4 runs (spin-polarised, cell with vacuum): from 26 min (40 atoms, 98 k-points) to 85 min (40 atoms, 84 k-points) on 32 vCPUs (Intel Xeon), summing to 4.4 h.", "r²SCAN single point (20 atoms, 686 k-points, spin-polarised): 7.3 min on 16 vCPUs (Intel Xeon).", "r²SCAN single point, 2 runs (20 atoms, spin-polarised): 42 s (672 k-points) and 69 s (714 k-points) on one H100 GPU.", "r²SCAN single point, with its SCF unconverged, 2 runs (40 atoms, 84 k-points, spin-polarised, cell with vacuum): 25 to 61 min each on 16 vCPUs (Intel Xeon).", "r²SCAN relaxation in a fixed cell, with its SCF unconverged, 3 runs (spin-polarised, cell with vacuum): from 33 min (40 atoms, 36 k-points) to 3.8 h (60 atoms, 20 k-points) on 16 vCPUs (Intel Xeon), summing to 6.2 h.", "r²SCAN relaxation in a fixed cell, out of memory (60 atoms, 20 k-points, spin-polarised, cell with vacuum): 7 s on 32 vCPUs (Intel Xeon).", "Together these used 343 vCPU-hours and 7.3 min of an H100.", "These runs were for 5 cuts of its faces together."]}}